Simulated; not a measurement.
{"material": "amorphous La₂O₃", "defect": "Sr in place of La", "method": "These results are calculated by density functional theory, in the hybrid HSE06 unless a key names another functional. The film is modelled by 6 periodic cells, with no surface, which were chosen from 9 for a low energy and a wide gap. First the learned potential PET-MAD-S 1.6 quenched them from the melt at about 400 K/ps, with springs to keep hot anions from pairing. r²SCAN then aged each by keeping whichever of over 100 local disturbances lowered it, and r²SCAN+rVV10 relaxed it to zero stress. Plain r²SCAN then relaxed its atoms once more. Each site is a random La atom of a cell. The film only relaxes about the defect, and isn't melted or annealed with it, so an impurity that was there during growth may be bonded otherwise. Our plane-wave PAW DFT code relaxed each charge at fixed volume and spin, first in r²SCAN (500 eV) from distorted starts and from the neighbouring charges' structures, and then in HSE06 (450 eV) from the best of those, at Γ. Spin–orbit coupling and zero-point motion are left out. Charged cells have Kumagai and Oba's correction, and vertical levels that of Gake et al., both in our own code, with the film's dielectric constants from perturbation theory in r²SCAN, at Γ in one to three of its cells.", "known_error": "In our tests, mostly on vacancies, H and main-group guests in oxides and nitrides, a site's thermodynamic level in HSE06 moved by 0.05 eV in VASP at the same structures (root mean square), by 0.2 in a cell four times as large, and by 0.2 with 60% more starts, which moved a mean of six sites by 0.1. Most hardly moved, and a few by 1 eV or more. Those starts moved HSE06's vertical levels by 0.4 eV, and formation energies in both HSE06 and r²SCAN by 0.2, apart from two sites in Si₃N₄. Where we compared them, HSE06's gaps of such cells lay from about 1.5 eV under measured ones (SiO₂ and AlN) to about 1 over (Nb₂O₅), so whether a level near an edge is in a real film's gap isn't settled.", "check_against_measurements": "In HSE06, eleven vertical levels in amorphous oxides were 0.9 eV from measured absorption, photoemission and detrapping energies (root mean square), which misses our bar of 0.6, though an absorption also has the attraction that these leave out. The error in a change was 1.2 eV, against 2.1 for predicting none. HSE06's thermodynamic levels in two silicate glasses failed against redox potentials in melts: under 80% of pairs were in order, and changes were worse than predicting none. A melt compensates each charge and these cells don't, and the errors follow the defect's charge, by about 1 eV for each unit.", "definitions": "A level is the Fermi level at which two relaxed charges are equal in energy, whatever barrier lies between them. A vertical level keeps the atoms of its first charge, and has no attraction between electron and hole. Each method's edges are its own highest filled and lowest empty levels of the same cell with nothing added. They can be tail states, and they and the film's own traps can lie on the miscoordinated atoms that a fast quench leaves. U is the level at which a charge gains an electron less that at which it loses one. It is given only at sites where every carrier is on or beside the defect, and the spin on the Sr changes in both steps with no bond between anions made or broken, so its mean needn't be the difference of the mean levels. A carrier counts as spread if under about half of it lies in a sphere of 15 atoms' volume. So small a cell can't hold a shallow, hydrogen-like state. A state with no unpaired electron is spin-restricted. Each method has its own state of each charge, which is the lowest that it found, except that one with a spread carrier has to be 0.7 eV lower to count, and one with a carrier trapped elsewhere 0.5 eV. Charges that weren't tried can be lower, as the film itself can trap further carriers. A bond is any contact within 0.45 Å of the covalent radii's sum that no third atom bridges at over 80°. Formation energies have the Fermi level at the method's own valence edge, and exchange atoms with fcc Sr and double hcp La. They leave out what the glass itself gained, where undoing the defect shows a gain. If the Sr held all the change, its formal valence would be the charge plus 3. An atom's spin or share is that in its Voronoi cell.", "charges_tried": ["0", "−1"], "site": "4 of 6", "place_angstrom": [10.27, 7.35, 11.23], "bonds_of_the_La_that_was_there_in_r2scan": "O at 2.40, O at 2.40, O at 2.41, O at 2.45, O at 2.48, O at 2.53, O at 3.10 Å", "the_host_cells_atoms_by_number_of_bonds_in_r2scan": {"La": {"5": 1, "6": 29, "7": 12}, "O": {"3": 2, "4": 48, "5": 13}}, "structure_before_relaxing_made_from_the_r2scan_host": {"lattice_angstrom": [[11.757, 0.444, 0.135], [0.454, 12.668, -0.64], [0.139, -0.635, 12.331]], "positions_angstrom": {"La1": [8.71, 5.43, 1.19], "La2": [9.55, 11.95, 7.87], "La3": [7.86, 2.36, 2.75], "La4": [1.95, 3.36, 6.98], "La5": [11.93, 8.4, 2.04], "La6": [4.25, 1.99, 0.21], "La7": [7.84, 1.66, 11.31], "La8": [10.74, 0.7, 5.07], "La9": [5.92, 7.7, 11.26], "La10": [7.96, 8.59, 8.49], "La11": [1.58, 0.22, 9.69], "La12": [5.89, 8.88, 5.01], "La13": [4.77, 3.44, 4.09], "La14": [8.48, 4.96, 9.33], "La15": [11.64, 6.86, 7.69], "La16": [9.58, 9.23, 5.08], "La17": [0.75, 4.05, 10.49], "La18": [1.77, 1.39, 3.23], "La19": [6.97, 2.6, 7.31], "La20": [8.02, 5.66, 5.15], "La21": [7.64, 12.29, 4.85], "La22": [2.16, 4.77, 1.53], "La23": [5.25, -0.96, 9.1], "La24": [11.74, 10.65, 10.45], "La25": [5.3, 6.48, 2.18], "La26": [1.14, 10.42, 6.13], "La27": [3.4, 10.69, 11.77], "La28": [4.45, 4.34, 10.56], "La29": [5.99, 12.09, 1.92], "La30": [3.02, 10.23, 2.89], "La31": [3.41, 8.79, 8.27], "La32": [8.03, 10.83, 11.3], "La33": [2.44, 7.03, 4.78], "La34": [10.4, 11.67, 1.53], "La35": [8.1, 8.89, 1.88], "La36": [10.56, 2.59, 7.92], "La37": [-0.41, 4.47, 4.18], "La38": [3.42, 0.09, 6.18], "La39": [2.16, 7.85, -0.99], "La40": [11.33, 1.46, 12.9], "La41": [5.42, 6.02, 7.64], "O42": [1.22, 5.28, 5.9], "O43": [2.26, 9.37, 10.19], "O44": [12.27, 3.6, 2.28], "O45": [11.42, 0.79, 2.72], "O46": [8.13, 8.54, 11.21], "O47": [9.83, 7.42, 1.35], "O48": [8.14, 11.16, 1.25], "O49": [3.04, 2.19, 5.17], "O50": [7.15, 7.37, 3.6], "O51": [9.23, 4.46, 3.45], "O52": [9.61, 6.99, 8.87], "O53": [2.68, 3.68, -0.59], "O54": [0.21, 11.49, 8.22], "O55": [11.57, 2.82, 5.55], "O56": [4.14, 5.89, 12.44], "O57": [7.67, 10.12, 3.98], "O58": [8.8, 4.18, 7.06], "O59": [11.78, 2.26, 10.63], "O60": [3.45, 11.12, 7.32], "O61": [9.78, 4.99, 11.3], "O62": [6.14, 4.03, 8.84], "O63": [3.19, -0.22, 2.12], "O64": [0.87, 6.11, 3.08], "O65": [4.05, 6.95, 9.64], "O66": [11.14, 9.86, 0.01], "O67": [1.39, 9.01, 4.0], "O68": [4.2, 7.62, 6.37], "O69": [7.09, 7.39, 6.56], "O70": [13.69, 14.31, 7.12], "O71": [5.5, 10.52, 0.1], "O72": [5.76, 9.51, 9.17], "O73": [6.49, 4.34, 2.66], "O74": [6.12, 1.35, 4.09], "O75": [7.22, -0.28, 10.12], "O76": [0.99, 5.61, 12.44], "O77": [6.4, 1.03, 0.96], "O78": [5.87, 2.76, 11.55], "O79": [8.88, 1.02, 6.71], "O80": [3.78, -0.25, 10.81], "O81": [12.29, 7.08, 9.96], "O82": [5.61, 0.5, 7.2], "O83": [6.84, 6.63, 9.42], "O84": [1.34, 8.31, 6.98], "O85": [6.98, 7.05, 0.62], "O86": [3.42, 2.74, 2.22], "O87": [8.81, 0.43, 3.86], "O88": [9.71, -0.54, 12.38], "O89": [10.12, 6.95, 5.48], "O90": [10.69, 11.2, 5.74], "O91": [6.01, 4.39, 5.95], "O92": [0.95, -0.69, 11.87], "O93": [3.63, 5.39, 3.43], "O94": [8.66, 2.35, 9.26], "O95": [4.29, 8.31, 3.43], "O96": [7.96, 10.53, 6.83], "O97": [9.0, 3.03, 0.78], "O98": [5.02, 11.23, 4.12], "O99": [2.27, 9.46, 0.83], "O100": [10.22, 9.7, 2.94], "O101": [9.67, 10.15, 9.38], "O102": [11.62, 4.51, 8.41], "O103": [2.73, 4.11, 9.02], "O104": [1.92, 11.98, 4.32], "Sr105": [10.27, 7.35, 11.23]}}, "gap_in_hse06_ev": 4.81, "gap_in_r2scan_ev": 3.78, "levels": [{"charges": "0/−1", "above_valence_edge_in_hse06_ev": 0.87, "below_conduction_edge_in_hse06_ev": 3.94, "above_valence_edge_in_r2scan_ev": 0.19, "notes_on_hse06": ["Here the spin changes on the atoms beside the Sr, and hardly on the Sr itself."]}], "vertical_levels": [{"from_charge": "0", "to_charge": "−1", "above_valence_edge_in_hse06_ev": 2.59, "below_conduction_edge_in_hse06_ev": 2.22}], "states_in_hse06": [{"charge": "0", "unpaired_electrons": 1, "carriers": "on or beside the defect", "lowest_of_the_charges_tried_at_fermi_levels": "below 0.87 eV", "formation_energy_in_r2scan_ev": 3.85, "bonds_of_the_added_Sr": "O at 2.49, O at 2.49, O at 2.53, O at 2.53, O at 2.56, O at 2.59, O at 2.96 Å", "atoms_with_most_spin": [{"atom": "O81", "spin": 0.63, "from_the_added_atom_angstrom": 2.5, "bonds": "La at 2.41, Sr at 2.49, La at 2.54, La at 2.72 Å"}, {"atom": "O76", "spin": 0.36, "from_the_added_atom_angstrom": 3.0, "bonds": "La at 2.36, La at 2.48, La at 2.62, La at 2.72, Sr at 2.96 Å"}], "unpaired_electrons_tried_in_either_method": [1], "starts": {"HSE06": 3, "r²SCAN": 9}, "largest_force_ev_per_angstrom": 0.031, "relaxed_positions_of_atoms_that_moved_over_0.15_angstrom": {"La17": [0.87, 3.95, 10.4], "La36": [10.46, 2.71, 7.75], "La39": [2.28, 7.88, -0.89], "O46": [8.06, 8.65, 11.08], "O61": [9.47, 4.88, 11.34], "O71": [5.47, 10.64, -0.02], "O72": [5.73, 9.54, 9.01], "O76": [0.91, 5.61, 12.23], "O81": [12.38, 6.89, 10.17], "O85": [6.92, 7.2, 0.66]}}, {"charge": "−1", "unpaired_electrons": 0, "lowest_of_the_charges_tried_at_fermi_levels": "above 0.87 eV", "formation_energy_in_r2scan_ev": 4.04, "correction_included_in_hse06_ev": 0.12, "bonds_of_the_added_Sr": "O at 2.46, O at 2.51, O at 2.51, O at 2.52, O at 2.57, O at 2.62 Å", "unpaired_electrons_tried_in_either_method": [0], "starts": {"HSE06": 1, "r²SCAN": 9}, "largest_force_ev_per_angstrom": 0.031, "relaxed_positions_of_atoms_that_moved_over_0.15_angstrom": {"La36": [10.42, 2.7, 7.78], "O46": [8.06, 8.62, 11.1], "O59": [11.85, 2.27, 10.78], "O70": [13.94, 14.27, 7.14], "O96": [8.13, 10.51, 6.81]}}]}